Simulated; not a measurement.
{"material": "Pnma HfSi(210) on P6₃/mmc Sr(0001)", "family": "joints between two conductors", "design": {"substrate": "Sr", "film": "HfSi", "fit": 1}, "method": "One abrupt interface between two stoichiometric slabs in vacuum, at 0 K, with the film strained to the substrate. Indices are on the axes of each space group's standard setting. Each crystal was relaxed beforehand in r²SCAN+rVV10 in VASP. The learned potential PET-MAD ranked its faces and endings, and with D3 chose the arrangement, and but for magnetic metals and some other magnets set the film's thinning and inner displacements and each slab's far face, which DFT holds as they are. r²SCAN+rVV10 in our DFT code (PAW, 480 eV, dipole correction) relaxed up to 6 Å on each side of the interface, and the same atoms of each slab alone, for up to three pairs of endings. The values are those of the pair with the highest work of separation less the cost of its two cuts, which is the potential's less what the bare slabs gain in DFT.", "check_against_measurements": {"summary": "The works were compared with published values for 30 pairs. The 6 pairs of solid elements, whose values rest on estimated surface energies, were 0.27 J/m² off (root mean square), but the 24 of a metal on a carbide, nitride or boride, mostly measured as liquid drops and then raised by 28% (the median by which the solid metals' calculated surface energies exceed their liquids' measured surface tensions), were 1.3 J/m² too high on average, and their differences hardly beat predicting none (1.15 against 1.26 J/m²). The work functions of 41 faces, nearly all of elements, were 0.31 eV off, and 0.11 eV too low on average. Works between other compounds, and the distance, are unchecked. About a fifth of the library was added after this comparison: most of its magnets, ordered alloys and semimetals, every crystal of over 24 atoms, and those with Pr, Nd or a noble gas.", "properties": {"work of separation": {"bar": "missed, with an error in a change of 1.18 J/m², against a bar of 0.45 and 1.44 for predicting no change", "least_change_taken_as_resolved": "1.45 J/m²"}, "contact potential": {"bar": "missed, with an error in a change of 0.41 eV, against a bar of 0.30 and 0.82 for predicting no change", "least_change_taken_as_resolved": "0.45 eV"}}}, "warnings": ["Nothing tests how far the two crystals would react in time, or whether this interface could be grown. Other faces, endings or oxygen contents can give very different values."], "substrate": {"formula": "Sr", "space_group": "P6_3/mmc", "lattice_lengths_A": [4.275, 4.275, 7.102], "face": "(0001)", "cells_in_the_ending": 1, "outer_planes_before_relaxing": "Sr, Sr at 3.6 Å", "bare_work_function_eV": 2.81}, "film": {"formula": "HfSi", "space_group": "Pnma", "lattice_lengths_A": [6.853, 3.761, 5.218], "face": "(210)", "cells_in_the_ending": 1, "outer_planes_before_relaxing": "Hf₂Si₂, Hf₂Si₂ at 0.8 Å, Hf₂Si₂ at 2.6 Å", "on_the_relaxed_bare_face": "each element's outermost atom lies at a depth of 0.0 Å for Si and 0.4 Å for Hf", "note": "The lattice lengths are the unstrained crystal's, and the bare levels the strained film's.", "bare_work_function_eV": 4.19}, "fit": "3 cells of HfSi(210) on 10 of Sr(0001), with [1-21] along [5-4-10], in 158.3 Å² and 160 atoms; the film is strained by +2.0% and −2.6% in the plane and +0.4% along its normal", "values": {"work_of_separation_J_per_m2": 1.52, "shortest_distance_across_A": 2.97, "contact_potential_eV": 1.38}, "standard_errors": {}, "definitions": {"work_of_separation_J_per_m2": "The energy to part the interface into two relaxed slabs, with the film still strained.", "shortest_distance_across_A": "The shortest distance between an atom of the substrate and one of the film.", "contact_potential_eV": "The film's work function less the substrate's, on the bare faces that join."}, "search": ["the learned potential PET-MAD, with D3's dispersion, relaxed 32 placings, and has a work of separation of 1.59 J/m² for this one", "Sr ends, before relaxing and in one cell of its face, in Sr, Sr at 3.6 Å", "HfSi ends, before relaxing and in one cell of its face, in Hf₂Si₂, Hf₂Si₂ at 0.8 Å, Hf₂Si₂ at 2.6 Å"], "other_endings": [], "bonding": "shortest distance across 2.97 Å (Si–Sr, the film's atom first); contacts within 1.17 times their covalent radii and 0.7 Å of both atoms' shortest: Si–Sr 10.1 per nm² at 2.97–3.58 Å, Hf–Sr 6.3 per nm² at 3.26–3.69 Å", "structure": {"cell_A": [[-2.138, 11.108, 0.0], [-12.826, -7.405, 0.0], [0.0, 0.0, 38.4]], "symbols": "Sr Sr Sr Sr Sr Sr Sr Sr Sr Sr Sr Sr Sr Sr Sr Sr Sr Sr Sr Sr Sr Sr Sr Sr Sr Sr Sr Sr Sr Sr Sr Sr Sr Sr Sr Sr Sr Sr Sr Sr Si Si Hf Hf Hf Hf Si Si Si Si Hf Hf Hf Hf Si Si Si Si Hf Hf Hf Hf Si Si Si Si Hf Hf Hf Hf Si Si Si Si Hf Hf Hf Hf Si Si Si Si Hf Hf Hf Hf Si Si Si Si Hf Hf Hf Hf Si Si Si Si Hf Hf Hf Hf Si Si Si Si Hf Hf Hf Hf Si Si Si Si Hf Hf Hf Hf Si Si Si Si Hf Hf Hf Hf Si Si Si Si Hf Hf Hf Hf Si Si Si Si Hf Hf Hf Hf Si Si Si Si Hf Hf Hf Hf Si Si Si Si Hf Hf Hf Hf Si Si", "substrate_atoms": 40, "positions_from_the_learned_potential_A": [[-10.68, -1.23, 7.06], [-8.54, -2.46, 10.51], [-10.69, -1.22, 14.11], [-8.18, -2.19, 17.78], [-12.82, 2.47, 7.06], [-10.68, 1.24, 10.51], [-12.79, 2.5, 13.9], [-10.89, 1.35, 17.53], [-6.4, -1.23, 7.06], [-4.27, -2.46, 10.51], [-6.39, -1.16, 14.04], [-6.13, 8.67, 17.49], [-8.54, 2.47, 7.06], [-6.41, 1.24, 10.51], [-8.57, 2.53, 14.04], [-6.69, 1.6, 17.86], [-10.68, 6.17, 7.06], [-8.54, 4.95, 10.51], [-8.53, -4.84, 13.94], [-8.73, 5.18, 17.51], [-4.27, 2.47, 7.06], [-2.13, 1.24, 10.51], [-4.29, 2.49, 14.13], [-1.97, 1.07, 17.7], [-6.4, 6.17, 7.06], [-4.27, 4.95, 10.51], [-6.38, 6.2, 14.04], [-4.27, 5.04, 17.88], [-12.82, -4.93, 7.06], [-10.68, -6.16, 10.51], [-12.84, -4.91, 13.98], [-10.66, -6.05, 17.3], [-2.13, 6.17, 7.06], [-12.82, -2.46, 10.51], [-2.12, 6.13, 13.99], [-12.56, -2.44, 17.86], [-4.27, 9.88, 7.06], [-2.13, 8.65, 10.51], [-2.1, -1.2, 13.93], [-1.99, 8.53, 17.27], [-7.2, 1.04, 31.34], [-7.56, -4.16, 31.34], [-5.37, 3.14, 30.94], [-8.06, -1.47, 30.93], [-9.92, 1.11, 30.44], [-10.14, -4.14, 30.45], [-8.07, 3.12, 30.56], [-10.68, -1.51, 30.57], [-6.49, 3.72, 28.65], [-6.72, -1.51, 28.66], [-7.46, -4.12, 28.54], [-7.28, 1.13, 28.52], [-9.2, 3.72, 27.99], [-9.34, -1.54, 28.02], [-10.21, -4.11, 27.81], [-9.87, 1.09, 27.81], [-8.57, -3.54, 26.13], [-5.97, 1.12, 26.13], [-6.69, -1.51, 25.98], [-6.52, 3.75, 25.96], [-11.27, -3.5, 25.45], [-8.58, 1.13, 25.47], [-9.39, -1.46, 25.3], [-9.14, 3.75, 25.3], [-7.75, -0.91, 23.63], [-10.22, 5.0, 23.6], [-5.91, 1.14, 23.46], [-8.61, -3.47, 23.42], [-10.49, -0.89, 22.85], [-7.83, 3.73, 22.9], [-8.62, 1.14, 22.82], [-11.23, -3.51, 22.78], [-6.99, 1.73, 20.98], [-7.31, -3.5, 20.85], [-10.17, 4.99, 20.96], [-7.83, -0.85, 21.0], [-9.7, 1.74, 20.54], [-9.91, -3.54, 20.48], [-7.88, 3.8, 20.09], [-10.37, -0.85, 19.95], [-12.19, 2.28, 31.34], [-12.55, -2.92, 31.34], [-10.35, 4.38, 30.94], [-13.05, -0.24, 30.93], [-2.08, 9.75, 30.44], [-2.3, 4.5, 30.45], [-13.06, 4.36, 30.56], [-2.85, 7.13, 30.57], [-11.48, 4.95, 28.65], [-11.71, -0.28, 28.66], [-12.45, -2.89, 28.54], [-12.26, 2.36, 28.52], [-12.05, -6.15, 27.99], [-1.51, 7.1, 28.02], [-2.37, 4.53, 27.81], [-2.03, 9.73, 27.81], [-13.55, -2.31, 26.13], [-10.96, 2.35, 26.13], [-11.68, -0.27, 25.98], [-11.51, 4.98, 25.96], [-3.43, 5.14, 25.45], [-13.57, 2.36, 25.47], [-1.56, 7.18, 25.3], [-11.99, -6.12, 25.3], [-12.74, 0.33, 23.59], [-13.08, -4.87, 23.6], [-10.91, 2.38, 23.43], [-13.6, -2.24, 23.43], [-2.66, 7.75, 22.88], [-10.68, -6.15, 22.94], [-13.61, 2.37, 22.75], [-3.41, 5.15, 22.79], [-11.99, 2.94, 20.81], [-12.27, -2.25, 20.95], [-13.03, -4.86, 20.95], [-12.8, 0.38, 20.9], [-14.73, 2.97, 20.43], [-2.04, 5.12, 20.55], [-10.76, -6.05, 20.22], [-2.59, 7.77, 20.1], [-2.21, -0.19, 31.34], [-4.71, 5.72, 31.34], [-0.38, 1.91, 30.94], [-5.21, 8.4, 30.93], [-4.93, -0.13, 30.44], [-7.29, 5.74, 30.45], [-3.09, 1.89, 30.56], [-5.7, -2.75, 30.57], [-1.5, 2.49, 28.65], [-3.87, 8.36, 28.66], [-4.61, 5.75, 28.54], [-2.29, -0.1, 28.52], [-4.21, 2.48, 27.99], [-6.49, 8.34, 28.02], [-7.36, 5.77, 27.81], [-4.88, -0.14, 27.81], [-5.72, 6.33, 26.13], [-0.98, -0.12, 26.13], [-3.84, 8.37, 25.98], [-1.53, 2.51, 25.96], [-8.42, 6.38, 25.45], [-3.59, -0.11, 25.47], [-6.54, 8.41, 25.3], [-4.15, 2.52, 25.3], [-4.9, 8.97, 23.61], [-5.24, 3.78, 23.64], [-0.93, -0.09, 23.43], [-5.77, 6.41, 23.41], [-5.51, -2.13, 22.88], [-2.85, 2.5, 22.9], [-3.64, -0.09, 22.78], [-8.39, 6.37, 22.75], [-2.03, 0.53, 20.9], [-4.46, 6.38, 20.87], [-5.19, 3.77, 21.03], [-4.98, 9.03, 20.95], [-4.74, 0.49, 20.49], [-7.05, 6.35, 20.46], [-2.97, 2.64, 20.11], [-5.46, -2.07, 20.08]], "relaxed_positions_A": [[-10.68, -1.23, 7.06], [-8.54, -2.46, 10.51], [-10.66, -1.21, 14.12], [-8.15, -2.23, 17.8], [-12.82, 2.47, 7.06], [-10.68, 1.24, 10.51], [-12.75, 2.51, 13.9], [-10.88, 1.36, 17.54], [-6.4, -1.23, 7.06], [-4.27, -2.46, 10.51], [-6.36, -1.15, 14.07], [-6.11, 8.78, 17.47], [-8.54, 2.47, 7.06], [-6.41, 1.24, 10.51], [-8.56, 2.54, 14.05], [-6.68, 1.62, 17.86], [-10.68, 6.17, 7.06], [-8.54, 4.95, 10.51], [-8.48, -4.82, 13.96], [-8.68, 5.17, 17.48], [-4.27, 2.47, 7.06], [-2.13, 1.24, 10.51], [-4.28, 2.47, 14.15], [-1.91, 1.13, 17.71], [-6.4, 6.17, 7.06], [-4.27, 4.95, 10.51], [-6.32, 6.22, 14.09], [-4.26, 5.07, 17.85], [-12.82, -4.93, 7.06], [-10.68, -6.16, 10.51], [-12.83, -4.9, 13.97], [-10.61, -6.06, 17.27], [-2.13, 6.17, 7.06], [-12.82, -2.46, 10.51], [-2.11, 6.13, 14.03], [-12.55, -2.45, 17.86], [-4.27, 9.88, 7.06], [-2.13, 8.65, 10.51], [-2.05, -1.19, 13.92], [-1.98, 8.55, 17.22], [-7.23, 0.98, 31.36], [-7.59, -4.22, 31.35], [-5.4, 3.07, 30.96], [-8.09, -1.54, 30.95], [-9.95, 1.04, 30.46], [-10.17, -4.21, 30.47], [-8.11, 3.06, 30.58], [-10.72, -1.58, 30.59], [-6.52, 3.65, 28.66], [-6.75, -1.58, 28.67], [-7.5, -4.19, 28.55], [-7.31, 1.06, 28.54], [-9.23, 3.65, 28.01], [-9.38, -1.6, 28.03], [-10.24, -4.17, 27.82], [-9.9, 1.02, 27.83], [-8.6, -3.61, 26.15], [-6.0, 1.05, 26.15], [-6.72, -1.57, 25.99], [-6.56, 3.68, 25.98], [-11.3, -3.57, 25.47], [-8.61, 1.06, 25.49], [-9.43, -1.53, 25.32], [-9.17, 3.69, 25.32], [-7.76, -0.95, 23.65], [-10.25, 4.97, 23.61], [-5.94, 1.11, 23.48], [-8.62, -3.51, 23.43], [-10.5, -0.91, 22.87], [-7.85, 3.71, 22.92], [-8.64, 1.12, 22.82], [-11.24, -3.53, 22.78], [-6.99, 1.74, 21.0], [-7.32, -3.48, 20.86], [-10.19, 5.02, 20.96], [-7.81, -0.83, 21.03], [-9.68, 1.73, 20.55], [-9.95, -3.55, 20.5], [-7.91, 3.8, 20.14], [-10.37, -0.86, 20.0], [-12.22, 2.21, 31.36], [-12.58, -2.99, 31.35], [-10.39, 4.31, 30.96], [-13.08, -0.3, 30.95], [-2.11, 9.68, 30.46], [-2.33, 4.43, 30.47], [-13.1, 4.29, 30.58], [-2.88, 7.06, 30.59], [-11.51, 4.89, 28.66], [-11.74, -0.34, 28.67], [-12.48, -2.95, 28.55], [-12.3, 2.3, 28.54], [-12.08, -6.22, 28.01], [-1.54, 7.04, 28.03], [-2.4, 4.47, 27.82], [-2.06, 9.66, 27.83], [-13.59, -2.37, 26.15], [-10.99, 2.28, 26.15], [-11.71, -0.34, 25.99], [-11.54, 4.92, 25.98], [-3.46, 5.07, 25.47], [-13.6, 2.29, 25.49], [-1.59, 7.11, 25.32], [-12.02, -6.19, 25.32], [-12.76, 0.3, 23.61], [-13.1, -4.91, 23.63], [-10.94, 2.35, 23.43], [-13.61, -2.28, 23.44], [-2.68, 7.73, 22.89], [-10.7, -6.18, 22.94], [-13.64, 2.35, 22.75], [-3.41, 5.12, 22.8], [-12.0, 2.95, 20.79], [-12.28, -2.23, 20.96], [-13.06, -4.83, 21.0], [-12.79, 0.39, 20.94], [-14.74, 2.94, 20.43], [-2.06, 5.1, 20.57], [-10.83, -6.05, 20.24], [-2.57, 7.73, 20.12], [-2.24, -0.26, 31.36], [-4.74, 5.65, 31.35], [-0.41, 1.84, 30.96], [-5.24, 8.34, 30.95], [-4.96, -0.19, 30.46], [-7.32, 5.67, 30.47], [-3.12, 1.82, 30.58], [-5.73, -2.82, 30.59], [-1.53, 2.42, 28.66], [-3.9, 8.3, 28.67], [-4.65, 5.69, 28.55], [-2.32, -0.17, 28.54], [-4.24, 2.42, 28.01], [-6.53, 8.27, 28.03], [-7.39, 5.7, 27.82], [-4.91, -0.21, 27.83], [-5.75, 6.27, 26.15], [-1.01, -0.18, 26.15], [-3.87, 8.3, 25.99], [-1.57, 2.45, 25.98], [-8.45, 6.31, 25.47], [-3.62, -0.18, 25.49], [-6.58, 8.35, 25.32], [-4.18, 2.45, 25.32], [-4.92, 8.93, 23.62], [-5.27, 3.74, 23.65], [-0.96, -0.13, 23.45], [-5.78, 6.37, 23.43], [-5.53, -2.15, 22.9], [-2.87, 2.47, 22.93], [-3.67, -0.11, 22.79], [-8.4, 6.35, 22.75], [-2.03, 0.53, 20.92], [-4.46, 6.39, 20.89], [-5.21, 3.79, 21.04], [-4.96, 9.04, 20.97], [-4.73, 0.48, 20.5], [-7.08, 6.35, 20.48], [-3.0, 2.64, 20.15], [-5.46, -2.08, 20.12]], "largest_force_eV_per_A": 0.037}, "run_times": ["structure search with the learned potential PET-MAD and D3 (160 atoms): 159 s on 16 vCPUs (AMD EPYC).", "r²SCAN+rVV10 relaxation of a slab in our DFT code, 2 runs (120 to 160 atoms): 207 to 530 s each on 16 vCPUs (AMD EPYC, Intel Xeon).", "r²SCAN+rVV10 single point of a slab in our DFT code, 2 runs (120 to 160 atoms): 214 to 485 s each on 16 vCPUs (AMD EPYC).", "r²SCAN+rVV10 relaxation of a slab in our DFT code (40 atoms): 56 s on 16 vCPUs (AMD EPYC).", "r²SCAN+rVV10 single point of a slab in our DFT code (40 atoms): 75 s on 16 vCPUs (AMD EPYC)."]}